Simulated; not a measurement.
{"formula": "ZnTe", "space_group": "F-43m", "property": "shifts of the vibrations at Γ with pressure", "method": {"name": "harmonic modes at Γ, from force constants by displacements in r²SCAN+rVV10, in cells with 2% less and more volume, with the shape and atoms relaxed", "program": "The DFT code, with our own scripts for the modes and their slopes", "known_error": "In our tests on 14 insulators without moments, half of 62 measured slopes, all under 10 cm⁻¹ per GPa, were met within 0.4, and nine in ten within 1.1."}, "notes": ["A Grüneisen parameter is −d ln ν/d ln V, and a slope is that times the frequency over the bulk modulus, both at zero pressure and 0 K.", "Polar modes are taken at their transverse frequencies.", "In our tests, two codes' Grüneisen parameters differed by up to 0.15 for lines above 170 cm⁻¹, and mostly by up to 0.4 for those from 90 to 150, and none under 90 was compared.", "The values leave out spin–orbit coupling.", "The remaining notes are on the crystal's structure and ground state.", "The gap in r²SCAN+rVV10 is typically 20 to 30% too narrow, by our tests.", "With spin–orbit coupling a gap in r²SCAN+rVV10 is usually too narrow, so it needn't be nearer the real one than the gap without."], "structure": {"cell": {"a": 6.082}, "sites": [["Zn", "4a", 0, 0, 0], ["Te", "4c", 0.25, 0.25, 0.25]], "relaxed_in": "r²SCAN+rVV10", "starting_structure": "a calculated one from the Materials Project"}, "values": {"highest_mode_slope_cm-1_per_GPa": 5.9, "highest_mode_gruneisen_parameter": 1.72, "least_gruneisen_parameter_of_modes_from_50_cm-1": 1.72, "modes": [{"frequency_cm-1": 181, "symmetry": "T2", "allowed_in": "Raman and infrared", "gruneisen_parameter": 1.72, "slope_cm-1_per_GPa": 5.9, "kinetic_energy_and_motion": "Zn 66%, Te 34%"}], "bulk_modulus_GPa": 52}, "measured": ["The measured highest zone-centre phonon that isn't an LO mode is 177 cm⁻¹, at room temperature, by inelastic neutron scattering, on a composite of 16 twinned crystals (Vagelatos et al., The Journal of Chemical Physics, 1974).", "A measured frequency includes anharmonicity, which a harmonic one leaves out, and a mode that the measurement doesn't see can lie higher.", "Measured: bulk modulus 51 GPa (zincblende).", "Measured: bulk modulus 51 GPa (cubic ZnS type, mean cation polyhedral modulus, equals crystal's by symmetry)."], "ground_state": {"method": "r²SCAN+rVV10", "program": "dft", "energy_above_hull_meV_per_atom": 0, "magnetic_order": "none"}, "notes_on_the_results": {"notes": ["A separate calculation of its harmonic spectrum, by frozen waves, found no imaginary mode at its own wavevectors.", "The remaining notes are on the crystal's structure and ground state.", "The crystal's relaxation began in space group P3_1 with 6 atoms in the primitive cell, and ended within 0.03 Å of the higher symmetry of space group F-43m."]}, "run_times": {"this_property": ["r²SCAN+rVV10 relaxation in a fixed cell, 3 runs (2 atoms, 9×9×9 k-mesh, 1 step): 3 s each on 4 vCPUs (AMD EPYC), summing to 9 s.", "r²SCAN+rVV10 finite-difference Γ-point phonons with their ground state, 3 runs (2 atoms, 7×7×7 k-mesh): 7 to 9 s each on 4 vCPUs (AMD EPYC), summing to 24 s.", "Together these used 2.2 vCPU-minutes."]}}